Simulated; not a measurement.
{"formula": "Sr2Ca6Pt", "space_group": "Fm-3m", "property": "Bader charges", "method": {"name": "r²SCAN, with Bader's analysis of the density", "program": "our DFT code", "known_error": "In our tests on over 100 crystals, our DFT code's and VASP's mean charges of an element differed by 0.01 e in the median, and by about 0.3 e at most, in perchlorates, where our DFT code's match a calculation with all the electrons."}, "notes": ["A Bader charge is not an oxidation state: in a salt it's usually smaller, and in an alloy it also counts how the atoms share the space.", "Our own script averages the atoms' charges, and gives any maximum of the density on a bond between two like atoms of a non-metal or metalloid to those atoms.", "Electrons between the atoms, as in an electride, count as an atom's unless the density has a maximum there.", "The values leave out spin–orbit coupling."], "caution": "The crystal's structure or ground state is in some doubt; see the notes after the results.", "values": {"mean_charges_e": {"Sr": 0.75, "Ca": 0.32, "Pt": -3.45}, "mean_basin_volumes_Å3": {"Sr": 36.3, "Ca": 39.4, "Pt": 66.7}}, "structure": {"cell": {"a": 11.456}, "sites": [["Sr", "8c", 0.25, 0.25, 0.25], ["Ca", "24e", 0.2465, 0, 0], ["Pt", "4a", 0, 0, 0]], "relaxed_in": "r²SCAN", "starting_structure": "a calculated one from the Alexandria database"}, "ground_state": {"method": "r²SCAN", "program": "our DFT code", "energy_above_hull_meV_per_atom": 11, "magnetic_order": "ferromagnetic"}, "notes_on_the_results": {"notes": ["The remaining notes are on the crystal's structure and ground state.", "DFT often gives a metal weak moments that the real one lacks, so this one's may not be real."]}, "run_times": {"this_property": ["Our DFT code, r²SCAN single point with Bader charges (9 atoms, 6×6×6 k-mesh, spin-polarised): 83 s on 4 vCPUs (AMD EPYC)."]}}